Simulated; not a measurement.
{"material": "amorphous SiO₂/largely crystalline HfO₂ with an oxide layer of 50% Ca and 50% La, at 3.6×10¹⁴ cations/cm²", "family": "thinner and thicker dipole layers between amorphous silica and largely crystalline hafnia", "design": {"dopant": "Ca", "codopant": "La", "share": 50, "cations": 4}, "added_cations_1e14_per_cm2": {"Ca": 1.81, "La": 1.81}, "method": "Learned potentials made this structure. NEP89 quenched the two films, and PET-MAD relaxed them, and then, with every mass set to 25 u, melted the middle of the stack at 5000 K, held it at 3200 K for 4.5 ps, cooled it to 1400 K in 9 ps and then to 100 K, and relaxed it. r²SCAN at 500 eV (PAW, Γ point, dipole correction) then relaxed it for up to 12 steps, towards 0.12 eV/Å. Atoms tagged 0 stayed where the potentials put them, and those tagged 2 moved as one body. The undoped stacks' and crystalline oxides' values were calculated beforehand in the DFT code, with the same PAW files. A threshold shift is the vacuum step of a blank, which is the same stack with a layer of HfO₂, less this stack's. The blank's layer has as many cations as this one. What HSE06 adds to the blank is taken from a blank with eight. No cell was tested for whether bonds still join the silica to the hafnia.", "check_against_measurements": "At this dose the method failed its check. With La, Al and Y, mean shifts from the blank were 0.165 V off, where predicting no shift gives 0.166, though the three came out in the measured order. From the stack with no layer, which wasn't the check's zero, they were 0.05 V off. The measured values were interpolated or scaled from other doses, and the other elements and quantities are unchecked at this one. No measured shift was compared for Ca. Measured with La alone, in other stacks: −55 mV for each 10¹⁴/cm² (Suarez-Segovia et al., IEEE Electron Device Letters), and −0.35 V from a cap of unknown dose (Sato et al., VLSI Symposium 2008).", "limits": "There is no silicon channel, gate metal or fixed charge, and the layer was put at the interface by hand. The potentials have no explicit long-range electrostatics. PET-MAD's energies favour large dipoles more than r²SCAN's do, so it probably exaggerates differences between layers. The slab's free faces can set its gap. The melt's height is fixed by an assumed volume for each oxide, which the added thickness mostly repeats.", "note": "This is one small glass. Its step scatters from glass to glass by 0.6 to 1.2 V, depending on the layer, so only the mean of many is a prediction. A state's shares are as the DFT code divides it among the atoms, and another division would give other shares.", "zero_of_the_shifts": "The blank only adds HfO₂ to HfO₂, which should shift nothing, yet its vacuum step lies 0.21 ± 0.05 V from that of the stack with no layer, for an unknown cause. So the zero of these shifts is unsure by about that much, and those from the blank were mostly more negative than the measured ones.", "threshold_shift_of_all_cells_V": {"mean": -0.35, "standard_error": 0.078, "cells": 127, "mean_from_the_stack_with_no_layer": -0.136}, "r2SCAN": {"vacuum_step_hafnia_less_silica_eV": -1.954, "slab_gap_eV": 3.754, "highest_filled_state_shares": {"Si": 0.04, "O": 0.94, "Hf": 0.0, "La": 0.0, "Ca": 0.01}, "lowest_empty_state_shares": {"Si": 0.01, "O": 0.39, "Hf": 0.6, "La": 0.0, "Ca": 0.0}, "threshold_shift_V": 0.598, "largest_force_left_eV_per_angstrom": 0.102, "dopants": {"Ca": {"effective_coordination_number": 5.49, "oxygen_bond_angstrom": 2.408, "share_of_its_oxygens_on_Si": 0.75, "share_of_its_oxygens_on_Hf": 0.5}, "La": {"effective_coordination_number": 4.6, "oxygen_bond_angstrom": 2.367, "share_of_its_oxygens_on_Si": 0.82, "share_of_its_oxygens_on_Hf": 0.36}}, "Si_O_Si_bridges": 39, "oxygens_on_one_Si": 18, "O_O_bonds": 0}, "structure_from_the_learned_potentials": {"cell_angstrom": [10.5, 10.5, 28.0], "elements": "Si Si O O O O Si Si O Si Si Si O O Si O O O O O Si Si Si O Si Si O O Si Si O Si O O O O O Si Si O O O O O O O O O O O Si O Si O O O Si O O O Si O O O O O O O O Si Si O O O O O O O O Hf Hf O Hf Hf O O Hf O O Hf Hf O O O Hf O O O O O O O Hf O O Hf Hf Hf Hf O O Hf Hf O O O Hf Hf O O O O O O Hf O O Hf Hf O O O O Hf O O Hf O O O Hf O Hf O La O La O Ca O Ca O O", "tags": "010100010111011111010101011000001110111100011011101101011010000110011010122222112222222112211212121211111112222112212221112122121212211111221111111111111", "positions_angstrom": [[0.085, 1.847, 6.412], [1.118, 8.209, 9.445], [5.733, 1.923, 9.074], [0.583, 2.909, 12.714], [9.48, 2.924, 5.781], [9.494, 8.159, 6.352], [8.336, 3.964, 6.407], [1.756, 10.172, 11.809], [6.788, 7.422, 6.122], [6.134, 4.511, 11.854], [6.828, 1.815, 10.206], [5.131, 0.612, 14.825], [6.843, 3.628, 5.833], [4.499, 6.1, 14.965], [4.954, 7.121, 11.342], [5.652, 5.669, 10.875], [5.856, 7.966, 12.308], [8.294, 10.0, 13.151], [8.656, 5.58, 6.303], [8.242, 7.224, 13.719], [0.212, 9.227, 6.703], [0.014, 2.118, 11.427], [4.4, 2.756, 8.679], [9.294, 1.104, 11.65], [8.275, 7.118, 6.784], [8.772, 7.583, 9.916], [1.7, 9.049, 10.657], [4.267, 8.167, 5.34], [3.259, 9.254, 6.091], [3.869, 7.798, 8.459], [1.657, 8.867, 5.979], [5.261, 3.991, 6.094], [6.537, 10.243, 14.868], [8.245, 6.535, 11.036], [5.064, 1.66, 13.629], [4.216, 2.88, 5.469], [3.222, 0.117, 12.238], [6.668, 0.808, 18.818], [8.482, 6.095, 12.594], [3.697, 3.152, 10.062], [1.594, 2.156, 5.863], [10.28, 0.24, 6.216], [2.362, 7.375, 8.887], [4.619, 7.838, 9.908], [3.694, 6.554, 12.329], [8.092, 7.309, 8.404], [8.226, 1.666, 9.412], [6.568, 3.113, 11.188], [7.369, 4.885, 12.871], [3.715, 9.208, 7.661], [8.078, 0.238, 14.617], [8.594, 9.095, 10.579], [5.203, 6.975, 6.02], [4.92, 4.319, 12.999], [8.313, 3.641, 7.988], [8.177, 9.262, 19.1], [8.255, 10.357, 11.567], [0.012, 2.103, 8.013], [10.364, 7.265, 9.834], [4.516, 6.73, 7.459], [3.172, 1.799, 6.14], [5.078, 5.465, 5.394], [3.427, 1.845, 7.751], [9.972, 5.53, 12.832], [10.081, 3.197, 10.256], [3.462, 0.288, 5.583], [4.916, 3.97, 7.706], [1.257, 1.119, 11.056], [6.814, 0.492, 11.143], [9.313, 2.744, 8.882], [3.844, 5.524, 13.583], [0.502, 9.185, 8.321], [10.493, 0.744, 17.099], [4.308, 4.307, 20.847], [1.832, 2.551, 22.604], [4.641, 6.056, 22.658], [9.89, 2.549, 22.659], [1.832, 6.054, 22.605], [5.797, 2.227, 18.743], [0.503, 4.384, 14.169], [3.198, 9.553, 21.132], [7.08, 9.555, 22.603], [5.786, 7.802, 22.233], [0.534, 4.299, 22.234], [4.308, 0.804, 20.848], [1.78, 7.804, 20.646], [0.533, 7.8, 22.233], [10.426, 5.952, 15.386], [7.88, 0.808, 17.707], [0.536, 0.8, 22.234], [8.449, 9.552, 21.131], [0.028, 3.291, 15.722], [8.349, 2.88, 18.992], [9.56, 0.801, 20.846], [4.216, 2.617, 17.449], [7.031, 7.8, 20.646], [5.387, 7.884, 16.982], [1.832, 9.552, 22.604], [0.437, 9.583, 18.893], [7.082, 6.055, 22.606], [9.041, 9.774, 15.481], [2.928, 9.466, 18.968], [6.971, 4.323, 18.51], [5.709, 9.998, 18.501], [2.938, 2.607, 19.075], [1.52, 7.826, 18.507], [1.668, 4.333, 18.587], [3.197, 6.056, 21.132], [5.783, 0.802, 22.234], [4.64, 9.552, 22.658], [7.078, 2.552, 22.603], [4.053, 9.465, 17.22], [9.365, 9.591, 17.518], [9.891, 6.05, 22.656], [1.78, 4.303, 20.648], [2.872, 7.77, 16.987], [8.447, 2.55, 21.132], [8.448, 6.051, 21.131], [4.638, 2.556, 22.66], [8.068, 7.713, 16.953], [3.025, 0.879, 17.226], [0.094, 8.023, 16.965], [9.558, 4.298, 20.848], [8.265, 4.385, 16.862], [3.198, 2.555, 21.131], [7.03, 0.802, 20.647], [0.448, 2.751, 18.431], [5.783, 4.304, 22.235], [9.322, 2.434, 17.076], [7.028, 4.304, 20.648], [8.168, 6.055, 18.952], [1.781, 0.805, 20.647], [9.559, 7.802, 20.844], [9.406, 6.176, 17.075], [5.519, 4.212, 16.956], [2.95, 6.085, 18.953], [6.799, 7.769, 18.519], [2.979, 4.28, 17.038], [4.309, 7.804, 20.845], [9.89, 9.55, 22.658], [1.477, 0.866, 18.532], [0.415, 5.914, 18.405], [4.247, 6.059, 17.17], [5.648, 6.033, 18.663], [3.296, 2.336, 12.127], [5.295, 1.656, 16.085], [10.308, 8.169, 14.285], [0.82, 9.646, 13.0], [6.143, 7.966, 14.448], [2.479, 4.697, 13.856], [6.473, 3.346, 14.87], [8.225, 1.79, 15.048], [4.131, 9.913, 15.243]]}, "structure_after_r2SCAN": {"cell_angstrom": [10.5, 10.5, 28.0], "elements": "Si Si O O O O Si Si O Si Si Si O O Si O O O O O Si Si Si O Si Si O O Si Si O Si O O O O O Si Si O O O O O O O O O O O Si O Si O O O Si O O O Si O O O O O O O O Si Si O O O O O O O O Hf Hf O Hf Hf O O Hf O O Hf Hf O O O Hf O O O O O O O Hf O O Hf Hf Hf Hf O O Hf Hf O O O Hf Hf O O O O O O Hf O O Hf Hf O O O O Hf O O Hf O O O Hf O Hf O La O La O Ca O Ca O O", "tags": "010100010111011111010101011000001110111100011011101101011010000110011010122222112222222112211212121211111112222112212221112122121212211111221111111111111", "positions_angstrom": [[0.085, 1.847, 6.412], [1.104, 8.184, 9.426], [5.733, 1.923, 9.074], [0.616, 2.825, 12.666], [9.48, 2.924, 5.781], [9.494, 8.159, 6.352], [8.336, 3.964, 6.407], [1.748, 10.204, 11.728], [6.788, 7.422, 6.122], [6.182, 4.488, 11.73], [6.864, 1.78, 10.15], [5.151, 0.567, 14.585], [6.843, 3.628, 5.833], [4.496, 6.089, 14.785], [5.002, 7.081, 11.257], [5.696, 5.639, 10.749], [5.912, 7.854, 12.269], [8.281, 9.892, 13.012], [8.656, 5.58, 6.303], [8.346, 7.143, 13.684], [0.212, 9.227, 6.703], [0.005, 2.083, 11.372], [4.4, 2.756, 8.679], [9.271, 1.096, 11.623], [8.275, 7.118, 6.784], [8.802, 7.556, 9.871], [1.625, 8.987, 10.69], [4.267, 8.167, 5.34], [3.259, 9.254, 6.091], [3.869, 7.798, 8.459], [1.657, 8.867, 5.979], [5.261, 3.991, 6.094], [6.556, 10.211, 14.74], [8.258, 6.542, 11.004], [5.173, 1.61, 13.383], [4.216, 2.88, 5.469], [3.231, 0.128, 12.104], [6.608, 0.788, 18.559], [8.526, 6.042, 12.526], [3.715, 3.216, 10.045], [1.594, 2.156, 5.863], [10.28, 0.24, 6.216], [2.362, 7.375, 8.887], [4.657, 7.864, 9.875], [3.697, 6.507, 12.166], [8.092, 7.309, 8.404], [8.252, 1.608, 9.341], [6.69, 3.098, 11.117], [7.381, 4.871, 12.796], [3.715, 9.208, 7.661], [8.092, 0.188, 14.439], [8.668, 9.09, 10.469], [5.203, 6.975, 6.02], [4.96, 4.287, 12.863], [8.313, 3.641, 7.988], [8.102, 9.236, 18.845], [8.273, 10.322, 11.454], [0.012, 2.103, 8.013], [10.382, 7.191, 9.784], [4.516, 6.73, 7.459], [3.172, 1.799, 6.14], [5.078, 5.465, 5.394], [3.427, 1.845, 7.751], [10.002, 5.414, 12.682], [10.046, 3.206, 10.262], [3.462, 0.288, 5.583], [4.916, 3.97, 7.706], [1.228, 1.101, 10.921], [6.825, 0.436, 11.048], [9.313, 2.744, 8.882], [3.88, 5.483, 13.41], [0.502, 9.185, 8.321], [10.46, 0.723, 16.868], [4.244, 4.283, 20.576], [1.768, 2.528, 22.334], [4.577, 6.032, 22.388], [9.827, 2.525, 22.388], [1.768, 6.03, 22.334], [5.74, 2.202, 18.481], [0.566, 4.354, 14.032], [3.134, 9.529, 20.861], [7.017, 9.531, 22.332], [5.722, 7.778, 21.962], [0.47, 4.275, 21.963], [4.244, 0.78, 20.577], [1.716, 7.78, 20.375], [0.469, 7.776, 21.962], [10.516, 5.941, 15.207], [7.835, 0.78, 17.469], [0.473, 0.776, 21.964], [8.385, 9.528, 20.861], [0.054, 3.31, 15.605], [8.288, 2.856, 18.734], [9.497, 0.777, 20.576], [4.168, 2.592, 17.181], [6.967, 7.776, 20.375], [5.329, 7.857, 16.753], [1.768, 9.528, 22.334], [0.39, 9.555, 18.666], [7.018, 6.031, 22.335], [9.063, 9.738, 15.296], [2.874, 9.447, 18.702], [6.918, 4.307, 18.24], [5.647, 9.99, 18.234], [2.894, 2.588, 18.805], [1.472, 7.79, 18.245], [1.599, 4.293, 18.308], [3.133, 6.032, 20.861], [5.719, 0.779, 21.963], [4.576, 9.529, 22.388], [7.014, 2.528, 22.333], [4.004, 9.444, 16.948], [9.33, 9.578, 17.31], [9.827, 6.026, 22.386], [1.717, 4.279, 20.378], [2.808, 7.759, 16.714], [8.384, 2.526, 20.862], [8.384, 6.027, 20.86], [4.574, 2.532, 22.389], [7.999, 7.668, 16.685], [2.975, 0.852, 16.958], [0.028, 7.994, 16.755], [9.494, 4.275, 20.577], [8.208, 4.359, 16.588], [3.134, 2.531, 20.861], [6.966, 0.778, 20.376], [0.395, 2.701, 18.247], [5.719, 4.28, 21.964], [9.295, 2.408, 16.864], [6.964, 4.28, 20.378], [8.119, 6.03, 18.688], [1.717, 0.781, 20.376], [9.495, 7.778, 20.574], [9.359, 6.143, 16.807], [5.467, 4.188, 16.711], [2.886, 6.059, 18.687], [6.75, 7.734, 18.253], [2.921, 4.256, 16.772], [4.245, 7.781, 20.574], [9.827, 9.526, 22.388], [1.444, 0.832, 18.274], [0.352, 5.877, 18.154], [4.194, 6.026, 16.929], [5.595, 6.002, 18.42], [3.275, 2.351, 12.053], [5.248, 1.632, 15.837], [10.417, 8.185, 14.134], [0.827, 9.808, 12.979], [6.266, 7.906, 14.382], [2.535, 4.626, 13.68], [6.506, 3.302, 14.65], [8.252, 1.746, 14.846], [4.123, 9.887, 14.984]]}, "run_times": ["melt and quench of 2 cells with the learned potential PET-MAD, 64 runs (153 atoms): 2,078 to 5,791 s each on 4 vCPUs (AMD EPYC, Intel Xeon).", "r²SCAN relaxation, 127 runs (153 atoms): 92 to 796 s each on 16 vCPUs (AMD EPYC, Intel Xeon).", "HSE06 single point, 4 runs (153 atoms): 467 to 1,190 s each on 16 vCPUs (AMD EPYC, Intel Xeon)."]}